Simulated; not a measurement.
{"formula": "CdZn2Te3", "space_group": "Cc", "property": "point defect", "of": {"defect": "Li on Cd's site"}, "method": {"name": "DD-RSH-CAM supercell at one k-point, with the atoms held where r²SCAN+rVV10 left them after a search in PBEsol, and corrected for its size", "program": "VASP 6.6.1, with our DFT code for the band gap and the permittivities, and pydefect 0.10.1 for the correction", "known_error": "Four deep acceptors' levels were 0.4 to 1.2 eV deeper than measured."}, "notes": ["Charges from +1 to −1 were calculated, in a supercell of 48 atoms whose images lie 11.6 Å apart. There, at one mean-value k-point, away from Γ, VASP relaxed eight defect structures with PBEsol, and then, with r²SCAN+rVV10, the best at each charge that the defect held. A relaxation stops, often at its first step in the second functional, once it is predicted to gain under 4 meV more in the first or 8 meV in the second, and that gain is counted. One that runs out of steps may have up to 50 meV left. The size correction (after Kumagai and Oba) uses a static permittivity of 10.4 to 10.5 by axis.", "Only the nearest neighbours are listed, so longer bonds may be left out.", "A shallow level's depth isn't the hybrid's own, since the model takes its mass and permittivity from the study in r²SCAN.", "The remaining notes are on the crystal's structure and ground state.", "The gap in r²SCAN+rVV10 is typically 20 to 30% too narrow, by our tests.", "With spin–orbit coupling a gap in r²SCAN+rVV10 is usually too narrow, so it needn't be nearer the real one than the gap without."], "caution": "Some of these results are doubtful; see the notes after them.", "values": {"host_band_gap_eV": 2.45, "stable_charges": [0, -1], "transition_levels": [{"charges": "0/-1", "above_valence_band_eV": 0.06, "below_conduction_band_eV": 2.4, "kind": "shallow acceptor"}]}, "structure": {"cell": {"a": 7.614, "b": 13.23, "c": 7.596, "beta": 109.18}, "sites": [["Cd", "4a", 0, 0.086, 0], ["Zn", "4a", 0.0006, 0.4169, 0.0019], ["Zn", "4a", 0.0008, 0.2542, 0.5026], ["Te", "4a", 0.1092, 0.4183, 0.3699], ["Te", "4a", 0.133, 0.2598, 0.8716], ["Te", "4a", 0.1357, 0.0927, 0.3904]], "relaxed_in": "r²SCAN+rVV10", "starting_structure": "a calculated one from the Alexandria database"}, "ground_state": {"method": "r²SCAN+rVV10", "program": "our DFT code", "energy_above_hull_meV_per_atom": 5, "magnetic_order": "none"}, "notes_on_the_results": {"notes": ["VASP then ran DD-RSH-CAM on two of the defect's structures and on the perfect cell, with the atoms held. Those are the states that were stable in r²SCAN or might become so, and the hybrid hasn't tested any other charge. The valence-band top is the perfect cell's highest level, moved by r²SCAN's step from its k-point to the true top, and the gap of 2.5 eV is DD-RSH-CAM's by our DFT code. These values leave out spin–orbit coupling, which narrows the ground state's gap by 0.27 eV. DD-RSH-CAM's share of exact exchange falls from 100% at short range to 13% at long range, which is the inverse of the crystal's electronic permittivity, and is half way between at 0.4 Å.", "As the Fermi level rises through the gap, the defect's charge goes from 0 to −1. (0/−1) is shallow: no deeper state of its hole was found, and a hydrogen-like model with a calculated band mass of 0.45 free-electron masses binds it by roughly 0.056 eV. No positive state was found to be stable in the gap.", "Counting from the valence-band top, the study from r²SCAN+rVV10's energies, in HSE06's gap of 2.0 eV, has (0/−1) shallow, about 0.056 eV from the valence-band top by a hydrogen-like model.", "At a charge of −1, it has 4 Te at 2.71 Å, where Cd had 4 Te at 2.81 Å.", "In DD-RSH-CAM some of the charge is in a band at a charge of 0, so that state is left out.", "These further numbers aren't settled. A state at a charge of 0 isn't counted, since some of the charge is in a band. If it is counted, then by DD-RSH-CAM's own states, at 0 and −1, (0/−1) lies 0.31 eV above the valence-band top. The energy of so spread a hole depends on the cell. At its one k-point, the perfect crystal's highest filled level lies 0.08 eV below the valence-band top, and the hole gains up to 0.21 eV by exchange with itself."]}, "run_times": {"this_property": ["Our DFT code, r²SCAN DFPT permittivity and Born charges with their ground state (12 atoms, 36 k-points, 135-point k-mesh for the density and further k-points of its own for the field's response): 4.3 min on 16 vCPUs (AMD EPYC).", "Our DFT code, RPA@r²SCAN dielectric matrix at one q-point with its ground state (12 atoms, 1 k-point, 1,507 empty bands, 150 eV screening cutoff): 30 s on 16 vCPUs (AMD EPYC).", "Our DFT code, DD-RSH-CAM single point (12 atoms, 3×3×3 k-mesh): 2.1 min on 16 vCPUs (AMD EPYC).", "Our DFT code, r²SCAN single point, 2 runs (12 atoms): 14 s (3×3×3 k-mesh) and 1.9 min (5×5×5 k-mesh) on 4 vCPUs.", "Our DFT code, r²SCAN single point with band energies (12 atoms, 3×3×3 k-mesh, bands at 72 k-points): 14 s on 16 vCPUs (AMD EPYC).", "Our DFT code, r²SCAN single point with band energies (12 atoms, 3×3×3 k-mesh, bands at 5 k-points): 17 s on 4 vCPUs (Intel Xeon Platinum 8488C).", "Our DFT code, HSE06 single point (12 atoms, 3×3×3 k-mesh): 80 s on 16 vCPUs (Intel Xeon).", "Our DFT code, r²SCAN single point with band energies (12 atoms, 4×4×4 k-mesh, bands at 4 k-points): 27 s on 4 vCPUs (Intel Xeon Platinum 8488C).", "Our DFT code, r²SCAN DFPT Γ-point phonons, permittivity and Born charges with their ground state (12 atoms, 36 k-points, 135-point k-mesh for the density and further k-points of its own for the field's response): 2.5 min on 16 vCPUs (AMD EPYC).", "pydefect, finite-size charge corrections, 8 runs: 2 s each on 4 vCPUs (AMD EPYC), summing to 16 s.", "Its runs, timed or not, include those on the perfect crystal, and the semilocal search for the defect's structures."]}}